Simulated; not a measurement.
{"formula": "Sc4Pd2CuGa", "space_group": "R-3m", "property": "surface energy and work function", "of": {"face": "(0 0 0 1)", "terminations": ["Cu, with Sc at 0.90 Å beneath it as cut", "Sc, with Pd at 1.07 Å beneath it as cut"]}, "method": {"name": "r²SCAN on a slab", "program": "dft", "known_error": "In our r²SCAN tests, work functions were 0.2 eV too low on average and up to 0.7 (37 faces of 16 crystals), and five elements' mean surface energies within 21% of measurement; compounds' are untested."}, "notes": ["The surface stress is rough: in our test on one face of a metal, it went from 0.8 to 1.9 N/m with the mesh and the thickness.", "The cut breaks 21.3 Sc–Cu (2.79 to 2.84 Å), 16.0 Pd–Cu (3.33 Å), 16.0 Sc–Sc (3.24 Å) and 10.6 Sc–Pd (2.87 Å) bonds per nm², for the two new faces together.", "The slab's two sides differ, so its energy and stress are their means, and any pair of numbers is in the order of the terminations.", "The slab is bare and stoichiometric. A learned potential (PET-OMat) chose its cut and starting positions, from which r²SCAN relaxed it, with its middle held. A reconstruction may have been missed, and no other thickness was tried."], "values": {"mean_surface_energy_J_per_m2": 1.49, "work_function_eV": [3.44, 2.64], "mean_tensile_surface_stress_averaged_over_directions_N_per_m": 1.4, "outer_atoms_move_out_from_slab_middle_A": [{"Cu": -0.38}, {"Sc": -0.11}]}, "structure": {"cell": {"a": 4.659, "c": 22.881}, "sites": [["Sc", "6c", 0, 0, 0.122], ["Sc", "6c", 0, 0, 0.3726], ["Pd", "6c", 0, 0, 0.2473], ["Cu", "3a", 0, 0, 0], ["Ga", "3b", 0, 0, 0.5]], "relaxed_in": "r²SCAN", "starting_structure": "a calculated one from the Alexandria database", "slab": {"atoms": 16, "thickness_A": 15.3, "surface_cell": {"a": 4.66, "b": 4.66, "gamma": 120.0}}}, "ground_state": {"method": "r²SCAN", "program": "dft", "energy_above_hull_meV_per_atom": 15, "magnetic_order": "none"}, "notes_on_the_results": {"notes": ["Another cut of this face gives 1.47 J/m²."]}, "run_times": {"this_property": ["The learned potential PET-OMat, first guess at the structure, which DFT may not use (8 atoms): 12 s on 4 vCPUs (Intel Xeon).", "The learned potential PET-OMat, screening and relaxations of candidate slabs, 3 runs (at most 112 atoms): from 31 s (1 face) to 3.3 min (15 faces) on 16 vCPUs (AMD EPYC), summing to 4.5 min.", "r²SCAN relaxation in a fixed cell, 5 runs (cell with vacuum): from 45 s (16 atoms, 64 k-points, 5 steps) to 2.7 min (48 atoms, 20 k-points, 5 steps) on 16 vCPUs (Intel Xeon), summing to 8.2 min.", "r²SCAN single point, 8 runs: from 19 s (16 atoms, 144 k-points, cell with vacuum) to 2.5 min (24 atoms, 84 k-points, cell with vacuum) on 16 vCPUs (Intel Xeon), summing to 11 min.", "r²SCAN single point, 2 runs (8 atoms): 82 s (1,296 k-points) and 84 s (1,372 k-points) on 4 vCPUs (Intel Xeon).", "Together these used 6.5 vCPU-hours.", "These runs were for 5 cuts of its faces together."]}}